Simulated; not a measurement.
{"formula": "SrMgAu2Sn", "space_group": "I-4m2", "property": "Mössbauer parameters", "of": {"nucleus": "119Sn"}, "method": {"name": "r²SCAN", "program": "dft", "known_error": "In our tests its isomer shifts missed 27 measured ones by 0.12 mm/s on average, and its splittings were typically a quarter off, and too large for tin(II)."}, "notes": ["The parameters are for atoms at rest. Velocities are for the γ ray of 23.87 keV. The splitting has the sign of eQVzz, for the excited level's tabulated quadrupole moment Q of −132 mb (Stone, IAEA, INDC(NDS)-0833, 2021).", "The isomer shift is against CaSnO₃ or SnO₂, from the density at the nucleus by a straight line that is fitted to the measured shifts of 27 sites. How well it ranks similar crystals hasn't been tested.", "Spin–orbit coupling is left out, which can move the gradients at and beside Au and Sn. In our tests it moved some heavy elements' by next to nothing, and Bi's in Bi₂Se₃ by over half."], "values": {"sites": {"Sn": {"isomer_shift_mm_per_s": 1.85, "quadrupole_splitting_mm_per_s": null}}}, "structure": {"cell": {"a": 4.474, "c": 12.065}, "sites": [["Sr", "2a", 0, 0, 0], ["Mg", "2c", 0, 0.5, 0.25], ["Au", "4e", 0, 0, 0.3862], ["Sn", "2d", 0, 0.5, 0.75]], "relaxed_in": "r²SCAN", "starting_structure": "a calculated one from the Alexandria database"}, "ground_state": {"method": "r²SCAN", "program": "dft", "energy_above_hull_meV_per_atom": 74, "magnetic_order": "none"}, "notes_on_the_results": {"notes": ["At Sn the calculation gives a quadrupole splitting of +0.02 mm/s, from Vzz = −0.22 along c and η = 0 (a coarser mesh of k-points changes it by 0.03 mm/s), with Vzz in 10²¹ V/m². The mesh changes the quadrupole splitting by more than its size, so it isn't given as a value.", "By Löwdin's projections, Sn's valence shell holds 1.57 s and 3.39 p electrons, of which the p orbital along the axis of Vzz holds 1.08 electrons, and the two across it 1.16 each on average. These counts move charge from anions to cations, so they compare only between sites with like neighbours, and to about 0.03 electron. In our tests an imbalance of under 0.2 electron followed the gradient poorly. In a few test crystals an s electron was worth about +3.6 mm/s of shift, and a p electron −0.4."]}, "run_times": {"this_property": ["r²SCAN single point with electric field gradients (5 atoms, 3,888 k-points): 17 s on 16 vCPUs (AMD EPYC).", "r²SCAN single point with electric field gradients (5 atoms, 1,600 k-points): 15 s on 4 vCPUs (AMD EPYC).", "r²SCAN single point (5 atoms, 864 k-points): 24 s on 4 vCPUs (AMD EPYC).", "Together these used 7.1 vCPU-minutes."]}}